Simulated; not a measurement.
{"material": "A free film of polar orthorhombic (Pca2₁) HfO2 with (001) faces, 6 layers of cations thick, at its crystal's own lattice, with 2 × (OH⁻ added on the polarisation's positive face and H⁺ added on its negative one) in the cell", "series": ["A free film of polar orthorhombic (Pca2₁) HfO2 with (001) faces, 6 layers of cations thick, at its crystal's own lattice. What changes is what cancels the polarisation's bound charge.", "A free film of polar orthorhombic (Pca2₁) HfO2 with (001) faces, 6 layers of cations thick, at its crystal's own lattice, with n × (OH⁻ added on the polarisation's positive face and H⁺ added on its negative one) in the cell. What changes is the number n.", "A free film of a compound in the phase polar orthorhombic (Pca2₁) with (001) faces, 6 layers of cations thick, at its crystal's own lattice, with 2 × (OH⁻ added on the polarisation's positive face and H⁺ added on its negative one) in the cell. What changes is the compound."], "method": "Plane-wave PAW DFT in VASP 6.6.1, with static nuclei and a 600 eV cutoff, on a neutral periodic film of Hf12O26H4 with 14 Å of vacuum and a dipole correction. It was cut from the crystal's r²SCAN+rVV10 structure (indexed on a cell of 5.225, 5.015 and 5.038 Å at 90.0°, 90.0° and 90.0°), with a face of 5.015 × 5.225 Å at 90.0°. Energies are on a 2×2 k-mesh that is shifted off Γ. Levels are on a 2×2 one with Γ, which can miss a band's edge, and so are HSE06's energies, as differences from r²SCAN+rVV10's. One-shot HSE06 is HSE06's energy and levels on r²SCAN+rVV10's orbitals, without self-consistency. There is no vibrational energy, substrate or electrode. The learned potential PET-MAD, with an electrostatic term of ours, relaxed 882 arrangements of a face on 1 cut of the crystal, with the inside held, and then 55 whole films. It also relaxed 1 start made from the forms that like films take at another thickness or strain, in a smaller cell or in a like compound. With steps from PET-MAD, r²SCAN+rVV10 relaxed 6 structures, and this is the lowest. The others ended +0.00, +0.00, +0.01, +0.02 and +0.03 eV from it. One that only DFT keeps may have little or no barrier against leaving its phase. No larger cell was searched, and no other phase unless this film or a like one fell into it. Every atom was free, with no symmetry. The other functionals' values are single points on that structure and on its crystal's. By our own marks, a film keeps its phase if at most a twentieth of its middle layers' bonds break, as few are new, and as vectors they lie within 0.35 Å of the crystal's on average. A bond that moves by over 1.2 Å counts as broken.", "known_errors": ["We have no measured energy for this sort of ending.", "The crystals' ionisation energies in HSE06, one-shot or self-consistent, against 9 from photoemission on oxides and GaN: 7% off on average (our mark is 10%), and 3 are too large in size; the changes between them are 71% off (mark 50%), and 24 of 27 go the right way. This missed our marks.", "A search with twice the effort, from another seed, found a lower form, by over 0.02 J/m², in 3 of 34 films with an ending or moved ions that keep their phase. The largest gain was 0.09 J/m², or 8% of their mean surface energy.", "The records give the forms so found, but a film with no such start may have missed as much.", "With hydrogen on the faces, the levels depend on which of several nearly tied arrangements is lowest. In 33 of our first 94 watered films with several forms, those within 0.1 eV of each other differed by over 0.5 eV in the vacuum's step, and by up to 1.9 eV, or 30% of an ionisation energy.", "In PBEsol, Quantum ESPRESSO's energies for each area differ from VASP's by 1.1% on average, in 82 of our bare films.", "On average over the 348 of our bare HfO2 films that had both, one-shot HSE06 differs from self-consistent HSE06 by 0.3% in the energy for each area, +0.05 eV (+0.6%) in the ionisation energy and +0.13 eV (+2.5%) in the gap.", "Another code, our DFT code, with its own PAW files, puts the polar, antipolar and tetragonal crystals' r²SCAN+rVV10 energies over the monoclinic's within 2.1 meV per cation of VASP's, and within 3.5%."], "doubts": ["Some of these results are doubtful; see the notes after them."], "thickness_at_the_crystal's_density_nm": 1.51, "r²SCAN+rVV10_phase": "Of the 42 bonds that its middle has as cut, it has broken 6, and it has made 3 new. As vectors they lie 0.53 Å from the crystal's. The coordination there is 6.8. So it has left its phase, as it was cut. Of the compound's crystals that we calculated, each turned and strained to fit, the nearest to its middle is monoclinic (P2₁/c), with the atoms a root-mean-square 0.02 Å off, and the next is polar orthorhombic (Pca2₁), at 0.42 Å.", "energies": {"about": "The film's energy over that of its crystal and the gases, for the area of its two faces, so it's their mean. The cell takes up 2 H2O, as free molecules at 0 K.", "excess_energy_J_per_m2": {"r²SCAN+rVV10": 0.489, "r²SCAN": 0.291, "PBEsol": 0.255, "LDA": 0.255, "one-shot HSE06": 0.251, "HSE06": 0.245, "spread_as_percent_of_the_main_value": 50}, "the_compound's_usual_phase": "monoclinic (P2₁/c)", "the_film's_energy_over_that_phase's_crystal_and_the_gases_meV_per_cation": {"r²SCAN+rVV10": 178.0, "r²SCAN": 141.0, "PBEsol": 129.4, "LDA": 118.2, "one-shot HSE06": 140.2, "HSE06": 139.3}, "its_own_crystal's_part_of_that_meV_per_cation": {"r²SCAN+rVV10": 44.8, "r²SCAN": 61.7, "PBEsol": 60.0, "LDA": 48.6, "one-shot HSE06": 71.9, "HSE06": 72.4}, "energy_of_the_change_from_the_bare_film_eV": {"for": "each pair of charges", "r²SCAN+rVV10": -2.292, "r²SCAN": -2.091, "PBEsol": -2.033, "LDA": -2.544, "one-shot HSE06": -1.851, "HSE06": -1.849, "methods_agree_on_the_sign": "yes"}}, "r²SCAN+rVV10_stress": {"about": "The film's stress beyond its crystal's, as the mean of its two faces. It's positive where a face would shrink, and x is along the cell's first axis.", "excess_stress_N_per_m": {"xx": -0.59, "yy": 1.57, "xy": -1.06}}, "r²SCAN+rVV10_polarisation": {"the_crystal's_bound_charge_by_formal_charges": "0.91 e on each face of the cell (56 μC/cm²), positive on the bottom", "opposite_charge_of_the_moved_ions_e": 2}, "levels_eV": {"the_top's_vacuum_over_the_bottom's": {"r²SCAN+rVV10": 0.0, "r²SCAN": 0.0, "PBEsol": 0.0, "LDA": 0.0, "HSE06": 0.0}, "about_the_edges": "Against the vacuum beside each face. The film's own edges are its last filled and first empty levels, wherever in the film they lie.", "the_film's_own_edges": {"r²SCAN+rVV10": {"top": {"ionisation_energy": 6.72, "electron_affinity": 2.19}, "bottom": {"ionisation_energy": 6.72, "electron_affinity": 2.18}, "gap": 4.54}, "one-shot HSE06": {"top": {"ionisation_energy": 7.48, "electron_affinity": 1.72}, "bottom": {"ionisation_energy": 7.47, "electron_affinity": 1.72}, "gap": 5.76}, "HSE06": {"top": {"ionisation_energy": 7.43, "electron_affinity": 1.79}, "bottom": {"ionisation_energy": 7.43, "electron_affinity": 1.78}, "gap": 5.64}}}, "r²SCAN+rVV10_structure": {"about": "Coordinations are Hoppe's effective ones, with their weighted bond lengths. An anion's charge is Bader's, with its hydrogens'. A face's anions are those down to 1.2 Å under its outer layer of cations.", "space_group_within_0.05_A": "P-1", "its_cut_leaves_two_like_faces": false, "the_crystal": {"coordination": 6.8, "bond_A": 2.131, "bader_charge_e": 2.66, "anions": ["4 O on 3 cations at 2.10 Å, -1.32 e", "4 O on 4 cations at 2.17 Å, -1.34 e"]}, "layers_of_cations_from_the_top": {"coordination": [6.1, 6.7, 6.8, 6.8, 6.7, 6.1], "bond_A": [2.105, 2.124, 2.124, 2.124, 2.124, 2.105], "bader_charge_e": [2.64, 2.65, 2.65, 2.65, 2.65, 2.64]}, "spacings_between_them_A": [2.578, 2.595, 2.594, 2.595, 2.578], "their_changes_from_the_crystal's_percent": [2.4, 3.0, 3.0, 3.0, 2.3], "each_face's_anions_and_any_foreign_ones_inside": {"top": ["1 O on 2 cations at 1.99 Å, -1.27 e", "1 O on 3 cations at 2.10 Å, -1.32 e", "2 OH on 2 cations at 2.17 Å, -0.68 e"], "bottom": ["1 O on 2 cations at 1.99 Å, -1.27 e", "1 O on 3 cations at 2.10 Å, -1.32 e", "2 OH on 2 cations at 2.17 Å, -0.67 e"]}, "cell_A": [[5.015, 0.0, 0.0], [0.0, 5.225, 0.0], [0.0, 0.0, 30.6]], "fractional_positions": {"H": "0.4624 0.6518 0.7705; 0.1021 0.1471 0.7565; 0.9062 0.9017 0.2433; 0.5467 0.3972 0.2295", "O": "0.3485 0.7715 0.7557; 0.2352 0.2794 0.7506; 0.8713 0.8836 0.7269; 0.7422 0.3767 0.7008; 0.3960 0.7872 0.6713; 0.2973 0.2667 0.6654; 0.9482 0.6800 0.6426; 0.8183 0.1778 0.6135; 0.4776 0.7634 0.5878; 0.3722 0.2847 0.5812; 0.0278 0.8714 0.5567; 0.8998 0.3715 0.5283; 0.5569 0.7851 0.5032; 0.4515 0.2643 0.4968; 0.1087 0.6780 0.4717; 0.9807 0.1781 0.4433; 0.6364 0.7648 0.4188; 0.5311 0.2861 0.4122; 0.1903 0.8717 0.3865; 0.0605 0.3695 0.3574; 0.7116 0.7826 0.3346; 0.6129 0.2622 0.3287; 0.2667 0.6726 0.2991; 0.1379 0.1660 0.2731; 0.7734 0.7696 0.2494; 0.6607 0.2775 0.2442", "Hf": "0.5250 0.0560 0.7153; 0.0852 0.5822 0.7076; 0.6012 0.4841 0.6344; 0.1678 0.9845 0.6200; 0.6788 0.0666 0.5493; 0.2489 0.5665 0.5354; 0.7596 0.4830 0.4645; 0.3297 0.9828 0.4507; 0.8409 0.0650 0.3800; 0.4075 0.5654 0.3656; 0.9237 0.4671 0.2924; 0.4840 0.9933 0.2847"}}, "notes_on_the_results": {"doubts": ["This film has left the phase that it was cut from, so its values are those of what it became, and its energy for each area isn't that phase's surface energy. ", "The bare film leaves this phase, so the energy of the change from it includes that, and is only rough. "]}, "run_times": ["a crystal's r²SCAN+rVV10 relaxation in VASP, with steps from PET-MAD, 6 runs (12 atoms): 264 to 519 s each on 8 vCPUs (AMD EPYC).", "a search of the faces with the learned potential PET-MAD, 5 runs (36 to 42 atoms): 349 to 597 s each on 16 vCPUs (AMD EPYC, Intel Xeon).", "a film's r²SCAN+rVV10 relaxation in VASP, with steps from PET-MAD, 20 runs (36 to 42 atoms): 439 to 3,726 s each on 16 vCPUs (AMD EPYC, Intel Xeon).", "relaxations with the learned potential PET-MAD, 3 runs (36 to 42 atoms): 52 to 85 s each on 8 vCPUs (AMD EPYC, Intel Xeon).", "a film's single points in VASP, in r²SCAN+rVV10, r²SCAN, PBEsol and the LDA, with Bader's charges by critic2, 2 runs (36 to 42 atoms): 592 to 606 s each on 16 vCPUs (AMD EPYC, Intel Xeon).", "a film's one-shot HSE06 single point in VASP, after one in r²SCAN+rVV10, 2 runs (36 to 42 atoms): 302 to 451 s each on 16 vCPUs (AMD EPYC).", "a film's HSE06 single point in VASP, after one in r²SCAN+rVV10, 2 runs (36 to 42 atoms): 1,267 to 1,627 s each on 32 vCPUs (AMD EPYC, Intel Xeon).", "a crystal's single points in VASP, in r²SCAN+rVV10, r²SCAN, PBEsol and the LDA, with Bader's charges by critic2, 2 runs (12 atoms): 144 to 257 s each on 8 vCPUs (AMD EPYC).", "a crystal's one-shot HSE06 single point in VASP, after one in r²SCAN+rVV10, 3 runs (12 atoms): 109 to 135 s each on 8 vCPUs (AMD EPYC).", "a crystal's HSE06 single point in VASP, after one in r²SCAN+rVV10 (12 atoms): 427 s on 16 vCPUs (AMD EPYC).", "a crystal's HSE06 single point in VASP, after one in r²SCAN+rVV10, 2 runs (12 atoms): 583 to 599 s each on 32 vCPUs (AMD EPYC).", "a crystal's r²SCAN+rVV10 relaxation in VASP, with steps from PET-MAD, 3 runs (12 to 24 atoms): 415 to 482 s each on 16 vCPUs (AMD EPYC).", "a crystal's single points in VASP, in r²SCAN+rVV10, r²SCAN, PBEsol and the LDA, with Bader's charges by critic2 (12 atoms): 176 s on 16 vCPUs (AMD EPYC).", "a film's relaxation in VASP, with steps from PET-MAD, with no result: 3,354 s on 16 vCPUs (Intel Xeon).", "a molecule's r²SCAN+rVV10 relaxation in VASP, and its single points in the other functionals (3 atoms): 457 s on 16 vCPUs (AMD EPYC)."]}